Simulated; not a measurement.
{"subject": "Diffusion of one Ir adatom at a B step (with a triangular microfacet), with Ge in every second site of its edge, of Ir(111)", "series": ["Ir adatoms at a B step (with a triangular microfacet) of Ir(111), with a solute in its edge, in which the solute changes"], "substrate": "The cell has Ir₉₄Ge₂ and one adatom, in 10.84 × 12.72 Å at 90°, and is 24.9 Å high. It was cut from the fcc crystal (a = 3.834 Å in r²SCAN+rVV10), with close-packed rows along x, and its lowest 48 atoms are held. The slab is the vicinal (3 3 2) face, whose straight steps have no kinks and lie only five or six rows apart. The added element's arrangement is a chosen model, and wasn't compared with others, such as mixed, clustered or misfitted ones. The clean slab was relaxed in each semilocal method, also from one random shake, which found nothing lower by over 0.02 eV. No other reconstruction was tried, whatever the real face does.", "method": {"r²SCAN+rVV10": "Plane-wave PAW in the DFT code, with a cutoff of 570 eV (the middle of a smooth one), 3 × 3 k-points centred on Γ, Gaussian smearing of 0.15 eV extrapolated to zero, and a dipole correction. Spin is collinear, with a free moment. Each site and saddle is converged to 0.03 eV/Å on DFT's own forces, and each saddle's DFT curvature along its path is negative or nearly zero, unless a doubt says otherwise. Forces had an SCF tolerance of 1e-6 eV an atom, which is looser than the default. Each energy had the default, and the program's search for lower electronic states.", "PBEsol": "Converged in the same way at its own lattice constant (-0.1%), with a cutoff of 420 eV. Its points began at r²SCAN+rVV10's, and it had no search of its own for other sites or paths.", "RPBE": "Converged in the same way at its own lattice constant (+1.4%), with a cutoff of 420 eV. Its points began at r²SCAN+rVV10's, and it had no search of its own for other sites or paths.", "search": "The learned potential PET-MAD-S v1.6.0 and then PET-OMAD-S v1.0.0, corrected to this case's 45 r²SCAN+rVV10 points, proposed the structures. From 22 unlike places it found 10 sites and traced 10 paths between sites, and 3 exchanges with one surface atom, of which DFT followed the lowest if it came within about 0.6 eV of the hops. Every energy here is DFT's, but which sites a saddle joins, and the stability of each point in other directions, rest on that corrected potential.", "left_out": "The energies have no zero-point or thermal part, and no spin–orbit coupling. The cell is neutral, and the surface has no defects but those named."}, "known_errors": ["Against 5 measured barriers along steps, r²SCAN+rVV10's median error is 35% (0.27 eV), and against 10 measured Ehrlich–Schwoebel barriers it is 0.15 eV (120% of their mean size), with 0.68 eV the worst. PBEsol's are 39% and 136%, and RPBE's 30% and 98%. Always guessing the median measured value would err by 18% and 0.05 eV (44%), so both miss our marks. It was noticed afterwards that one measured descent probably counts from a trap at the step's brink. Counted so, r²SCAN+rVV10's median error falls to 0.10 eV (85%), which still misses. Real steps have kinks, at which descent can be easier. On flat faces, mostly of metals, r²SCAN+rVV10's barriers have a median error of 26% against 87 measurements, which misses our mark of 20%.", "Against 26 measured adsorption energies of metal atoms, nearly all on metals, r²SCAN+rVV10's median error is 26% (0.53 eV; always guessing the measured median gives 15%), and it binds too strongly in 21. That misses our mark of 10%.", "A harder search from other starts, begun on another potential, was made for 7 random cases of this sort (1 slower one had not ended, and may do worse). It changed none of 27 barriers by over 0.03 eV, and 1 more had a value in only one of the searches. Rearranged structures are only met by chance, and it met one over 0.1 eV below the usual search's lowest in none of those cases.", "In 4 random cases at steps, one more layer with a finer k-mesh and more vacuum changed barriers by a mean of 0.02 eV (4% of their mean size) and at most 0.05 eV, and adsorption energies by a mean of 0.01 eV (1% or less of their mean size) and at most 0.01 eV. It changed one case's Ehrlich–Schwoebel barriers by more, from +0.09 to -0.06 eV by a hop, and from -0.07 to -0.16 by exchange. Wider terraces weren't tried. "], "meanings": "An adsorption energy is from the clean slab and the free atom, and is negative where the atom binds. The terrace's hop runs along the step, between the first and second rows behind the edge's own. A barrier for descending counts from the lowest site at the brink, or from the terrace's if the brink has none. An Ehrlich–Schwoebel barrier is the descent's saddle less that of the terrace's hop. In an exchange the adatom takes the place of an atom of the edge, and pushes it out to the step's foot. Exchange on the terrace and along the foot isn't covered, though on some (100) faces it is the terrace's easier move.", "doubts": ["Some of these results are doubtful; see the notes after them."], "energies_eV": {"barrier for hopping on the terrace": {"r²SCAN+rVV10": 0.322, "PBEsol": 0.347, "RPBE": 0.32}, "barrier for hopping along the step's foot": {"r²SCAN+rVV10": 1.039, "PBEsol": 0.986, "RPBE": 0.881}, "barrier for descending by a hop": {"r²SCAN+rVV10": 0.68, "PBEsol": 0.729, "RPBE": 0.609}, "Ehrlich–Schwoebel barrier, by a hop": {"r²SCAN+rVV10": 0.012, "PBEsol": 0.016, "RPBE": -0.071}, "barrier for descending by exchange": {"r²SCAN+rVV10": 0.11, "PBEsol": 0.124, "RPBE": 0.127}, "Ehrlich–Schwoebel barrier, by exchange": {"r²SCAN+rVV10": -0.558, "PBEsol": -0.59, "RPBE": -0.553}, "energy at the step's foot, from the terrace": {"r²SCAN+rVV10": -1.137, "PBEsol": -1.167, "RPBE": -0.91}, "adsorption energy at the step's foot": {"r²SCAN+rVV10": -6.493, "PBEsol": -7.205, "RPBE": -5.567}, "adsorption energy in the rearranged structure": {"r²SCAN+rVV10": -7.815}}, "agreement_between_methods": ["The barrier for hopping along the step's foot spans 0.158 eV among these 3 methods, or 16% of their mean size.", "The adsorption energy at the step's foot spans 1.638 eV among these 3 methods, or 26% of their mean size.", "Of descent by a hop and descent by exchange, descent by exchange is lower in r²SCAN+rVV10, PBEsol and RPBE."], "rates_per_second": {"about": "At 25, 100, 250 and 400 °C, for crossing one copy of that saddle from the site that its barrier counts from, by transition-state theory with no tunnelling or recrossing. Every method takes r²SCAN+rVV10's prefactors, which treat the adatom alone, on a held slab, as a quantum harmonic oscillator. The prefactors haven't been checked against measurements, and an error of 0.1 eV in a barrier changes a rate 49-fold at 25 °C and 5.6-fold at 400 °C.", "hopping on the terrace": {"prefactor": "2.3e12, 2.3e12, 2.3e12, 2.3e12 (from vibrations of 2.6, 2.7 and 4.8 THz at the site, and 3.1 and 4.9 THz across the saddle)", "r²SCAN+rVV10": "8.3e6, 1.0e8, 1.8e9, 8.9e9", "PBEsol": "3.1e6, 4.7e7, 1.0e9, 5.8e9", "RPBE": "9.0e6, 1.1e8, 1.9e9, 9.2e9", "fastest_over_slowest": "2.9, 2.3, 1.8, 1.6"}, "hopping along the step's foot": {"prefactor": "2.7e12, 2.7e12, 2.7e12, 2.7e12 (from vibrations of 2.6, 3.5 and 4.7 THz at the site, and 3.6 and 4.3 THz across the saddle)", "r²SCAN+rVV10": "7.5e-6, 2.5e-2, 2.7e2, 4.5e4", "PBEsol": "5.9e-5, 1.3e-1, 8.6e2, 1.1e5", "RPBE": "3.5e-3, 3.4e0, 8.9e3, 6.9e5", "fastest_over_slowest": "4.7e2, 1.4e2, 33, 15"}, "descending by a hop": {"prefactor": "2.2e12, 2.2e12, 2.2e12, 2.2e12 (from vibrations of 2.4, 4.0 and 4.8 THz at the site, and 4.2 and 5.0 THz across the saddle)", "r²SCAN+rVV10": "7.0e0, 1.4e3, 6.1e5, 1.8e7", "PBEsol": "1.0e0, 3.1e2, 2.1e5, 7.6e6", "RPBE": "1.1e2, 1.3e4, 2.9e6, 6.0e7", "fastest_over_slowest": "1.1e2, 42, 14, 7.9"}, "descending by exchange": {"prefactor": "2.3e12, 2.3e12, 2.3e12, 2.3e12 (assumed to be that for hopping on the terrace, so these rates may be tenfold off or more)", "note": "The barrier is under 3 kT from 250 °C in r²SCAN+rVV10, PBEsol and RPBE. The motion is then no longer by separate hops, and the rate is only a scale.", "r²SCAN+rVV10": "3.2e10, 7.5e10, 2.0e11, 3.4e11", "PBEsol": "1.8e10, 4.9e10, 1.5e11, 2.7e11", "RPBE": "1.6e10, 4.4e10, 1.4e11, 2.6e11", "fastest_over_slowest": "1.9, 1.7, 1.5, 1.3"}}, "sites_and_saddles_in_r²SCAN+rVV10": {"terrace site": {"nearest_neighbours_A": "2 Ir at 2.44, 1 Ir at 2.46", "distance_beyond_the_edge's_row_A": -3.8, "height_over_the_edge's_row_A": 1.85, "most_displaced_atom_of_the_slab": "Ir, by 0.22 Å", "adatom's_Bader_charge_e": -0.06, "adatom's_Hirshfeld_moment_muB": 1.09, "cell's_moment_muB": 2.83, "change_in_the_work_function_eV": -0.33, "atoms_around_the_adatom_A": "Ir 0.00 0.00 0.00; Ir 1.47 -0.52 -1.88; Ir -1.46 -0.55 -1.88; Ir 0.01 1.99 -1.46; Ir -2.68 1.79 -1.55; Ir 0.01 -2.80 -2.34; Ir 2.79 1.78 -1.55; Ir 0.01 0.68 -3.92"}, "saddle on the terrace": {"energy_over_the_terrace_site_eV": 0.322, "nearest_neighbours_A": "1 Ir at 2.40, 1 Ir at 2.41", "distance_beyond_the_edge's_row_A": -3.42, "height_over_the_edge's_row_A": 1.94, "most_displaced_atom_of_the_slab": "Ir, by 0.21 Å", "adatom's_Bader_charge_e": -0.05, "adatom's_Hirshfeld_moment_muB": 1.26, "cell's_moment_muB": 2.07, "change_in_the_work_function_eV": -0.36, "adatom's_rough_share_of_the_motion_along_the_path": 0.93, "atoms_around_the_adatom_A": "Ir 0.00 0.00 0.00; Ir 0.77 -0.92 -2.08; Ir -0.73 1.62 -1.62; Ir 2.05 1.39 -1.64; Ir -2.02 -0.83 -2.02; Ge 0.71 3.75 -1.27; Ir -3.38 1.43 -1.70; Ir -0.68 -3.16 -2.50; Ir 3.43 -0.85 -2.08; Ir -0.67 0.32 -4.08"}, "site at the brink": {"energy_over_the_terrace_site_eV": -0.345, "nearest_neighbours_A": "1 Ge at 2.30, 1 Ir at 2.41, 1 Ir at 2.50", "distance_beyond_the_edge's_row_A": -0.39, "height_over_the_edge's_row_A": 1.64, "most_displaced_atom_of_the_slab": "Ge, by 0.55 Å", "adatom's_Bader_charge_e": -0.28, "adatom's_Hirshfeld_moment_muB": 0.13, "cell's_moment_muB": 0.26, "change_in_the_work_function_eV": -0.25, "atoms_around_the_adatom_A": "Ir 0.00 0.00 0.00; Ge 1.59 0.80 -1.47; Ir -1.76 0.63 -1.51; Ir -0.34 -1.64 -1.85; Ir 2.48 -1.60 -1.91; Ir -3.01 -1.63 -1.94; Ir -0.32 1.95 -3.43; Ir 1.07 -0.39 -3.86"}, "saddle of the descent by a hop": {"energy_over_the_terrace_site_eV": 0.335, "nearest_neighbours_A": "1 Ge at 2.29, 1 Ir at 2.32", "distance_beyond_the_edge's_row_A": 0.89, "height_over_the_edge's_row_A": 1.37, "most_displaced_atom_of_the_slab": "Ge, by 0.44 Å", "adatom's_Bader_charge_e": -0.3, "adatom's_Hirshfeld_moment_muB": 0.0, "change_in_the_work_function_eV": -0.2, "adatom's_rough_share_of_the_motion_along_the_path": 0.97, "atoms_around_the_adatom_A": "Ir 0.00 0.00 0.00; Ge -1.68 -0.68 -1.40; Ir 1.65 -0.65 -1.50; Ir 0.15 -2.91 -1.87; Ir 0.14 0.65 -3.41; Ir -2.61 0.65 -3.38; Ir -1.25 -1.68 -3.83"}, "saddle of the descent by exchange": {"energy_over_the_terrace_site_eV": -0.236, "nearest_neighbours_A": "1 Ge at 2.28, 1 Ir at 2.44, 1 Ir at 2.46", "distance_beyond_the_edge's_row_A": -0.51, "height_over_the_edge's_row_A": 1.49, "most_displaced_atom_of_the_slab": "Ge, by 1.13 Å, with its neighbours 1 Ir at 2.28, 1 Ir at 2.40, 1 Ir at 2.43 Å", "adatom's_Bader_charge_e": -0.29, "adatom's_Hirshfeld_moment_muB": 0.0, "change_in_the_work_function_eV": -0.12, "adatom's_rough_share_of_the_motion_along_the_path": 0.36, "atoms_around_the_adatom_A": "Ir 0.00 0.00 0.00; Ge -1.52 1.41 -0.96; Ir 0.71 -1.56 -1.74; Ir 1.94 0.71 -1.33; Ir -2.06 -1.44 -1.69; Ir -0.71 -0.29 -3.72; Ir 0.68 2.05 -3.29; Ir 3.37 -1.52 -1.77; Ir -3.79 0.75 -1.38"}, "site at the step's foot": {"energy_over_the_terrace_site_eV": -1.137, "nearest_neighbours_A": "1 Ge at 2.36, 1 Ir at 2.48, 1 Ir at 2.50, 1 Ir at 2.70", "distance_beyond_the_edge's_row_A": 1.83, "height_over_the_edge's_row_A": 0.03, "most_displaced_atom_of_the_slab": "Ge, by 0.48 Å", "adatom's_Bader_charge_e": -0.23, "adatom's_Hirshfeld_moment_muB": 0.03, "cell's_moment_muB": 0.63, "change_in_the_work_function_eV": -0.06, "atoms_around_the_adatom_A": "Ir 0.00 0.00 0.00; Ge -1.33 -1.95 -0.06; Ir 0.46 -0.51 -2.38; Ir 1.82 -1.68 -0.36; Ir -0.90 1.77 -1.84; Ir 1.79 1.80 -1.89; Ir -2.30 -0.52 -2.23; Ir 3.18 -0.50 -2.26; Ir -0.94 -2.83 -2.68; Ir 0.46 -4.01 -0.71"}, "saddle along the step's foot": {"energy_over_the_terrace_site_eV": -0.098, "nearest_neighbours_A": "1 Ir at 2.40, 1 Ir at 2.42, 2 Ir at 2.87", "distance_beyond_the_edge's_row_A": 2.38, "height_over_the_edge's_row_A": 0.02, "most_displaced_atom_of_the_slab": "Ge, by 0.06 Å", "adatom's_Bader_charge_e": -0.02, "adatom's_Hirshfeld_moment_muB": 1.17, "cell's_moment_muB": 1.85, "change_in_the_work_function_eV": -0.1, "adatom's_rough_share_of_the_motion_along_the_path": 0.94, "atoms_around_the_adatom_A": "Ir 0.00 0.00 0.00; Ir 0.00 1.32 -2.00; Ir 0.00 -2.38 -0.40; Ir 1.37 -1.05 -2.29; Ir -1.37 -1.05 -2.29; Ir -2.73 1.26 -2.01; Ir 2.73 1.26 -2.01; Ge -2.76 -2.42 -0.35; Ge 2.76 -2.42 -0.36; Ir -1.36 3.56 -1.61; Ir 1.36 3.56 -1.61"}, "rearranged structure": {"energy_over_the_terrace_site_eV": -2.459, "nearest_neighbours_A": "1 Ir at 2.60, 1 Ir at 2.65, 2 Ir at 2.66, 1 Ge at 2.67, 1 Ir at 2.69, 1 Ir at 2.70, 1 Ir at 2.71", "distance_beyond_the_edge's_row_A": 0.01, "height_over_the_edge's_row_A": -0.01, "most_displaced_atom_of_the_slab": "Ge, by 2.71 Å, with its neighbours 1 Ir at 2.49, 1 Ir at 2.61, 1 Ir at 2.62, 1 Ir at 2.63, 1 Ir at 2.67 Å", "adatom's_Bader_charge_e": -0.13, "adatom's_Hirshfeld_moment_muB": 0.0, "change_in_the_work_function_eV": 0.04, "atoms_around_the_adatom_A": "Ir 0.00 0.00 0.00; Ir 0.01 -1.08 -2.37; Ir 1.37 -2.24 -0.36; Ir -1.38 1.29 -1.87; Ir -1.36 -2.26 -0.36; Ge 1.39 2.25 0.32; Ir -2.69 -0.02 0.00; Ir 1.37 1.24 -1.96; Ir 2.71 0.01 0.02; Ir -2.71 -1.07 -2.36; Ir 2.73 -1.07 -2.36; Ir 0.00 3.56 -1.50"}}, "clean_surface": {"work_function_eV": {"r²SCAN+rVV10": 5.31, "PBEsol": 5.29, "RPBE": 5.05}}, "free_atom": {"moment_muB": {"r²SCAN+rVV10": 3.0, "PBEsol": 3.0, "RPBE": 3.0}}, "notes_on_the_results": {"doubts": ["The search met a structure in which the atom has gone beneath the surface, or displaced or reacted with its atoms, and which is 1.32 eV lower in r²SCAN+rVV10. So any barriers are those of a metastable adatom. In r²SCAN+rVV10 that structure is the exchange's end.", "For the site at the brink, the program warned in r²SCAN+rVV10 that it couldn't confirm the electronic state as the lowest."]}, "run_times": ["r²SCAN+rVV10 relaxation of a bulk metal in the DFT code (1 atoms): 12 s on 8 vCPUs (AMD EPYC).", "r²SCAN+rVV10 relaxation of a clean slab (96 atoms): 5,311 s on 16 vCPUs (Intel Xeon).", "search for sites and paths on the learned potential PET-MAD-S v1.6.0 (97 atoms): 1,053 s on 8 vCPUs (AMD EPYC).", "r²SCAN+rVV10 single points that steer the search in the DFT code, 10 runs (97 atoms): 756 to 3,080 s each on 16 vCPUs (AMD EPYC, Intel Xeon).", "search for sites and paths on the learned potential PET-OMAD-S v1.0.0, corrected to the DFT points so far, 5 runs (97 atoms): 250 to 367 s each on 8 vCPUs (AMD EPYC, Intel Xeon).", "r²SCAN+rVV10 points that settle a minimum, and its search for lower states, in the DFT code, 3 runs (97 atoms): 1,983 to 3,754 s each on 16 vCPUs (AMD EPYC).", "r²SCAN+rVV10 points that settle a saddle, and its search for lower states, in the DFT code, 5 runs (97 atoms): 104 to 144 s each on one H100.", "r²SCAN+rVV10 points that settle a minimum, and its search for lower states, in the DFT code (97 atoms): 116 s on one H100.", "r²SCAN+rVV10 single point of a clean slab, with the search for lower states, in the DFT code (96 atoms): 3,914 s on 16 vCPUs (AMD EPYC).", "r²SCAN+rVV10 states of a free atom in the DFT code (1 atoms): 242 s on 8 vCPUs (AMD EPYC).", "r²SCAN+rVV10 single points for the adatom's vibrations in the DFT code, 3 runs (97 atoms): 2,147 to 7,497 s each on 16 vCPUs (AMD EPYC, AMD EPYC 9755).", "r²SCAN+rVV10 single points for the adatom's vibrations in the DFT code, 3 runs (97 atoms): 31 to 88 s each on one H100.", "PBEsol relaxation of a bulk metal in the DFT code (1 atoms): 8 s on 8 vCPUs (AMD EPYC).", "PBEsol relaxation of a clean slab, 2 runs (96 atoms): 151 to 393 s each on 16 vCPUs (AMD EPYC 9755, AMD EPYC 9R45).", "PBEsol single point of a clean slab, with the search for lower states, in the DFT code (96 atoms): 414 s on 16 vCPUs (AMD EPYC).", "PBEsol states of a free atom in the DFT code (1 atoms): 30 s on 8 vCPUs (AMD EPYC).", "PBEsol points that settle a minimum, and its search for lower states, in the DFT code, 3 runs (97 atoms): 481 to 1,148 s each on 16 vCPUs (AMD EPYC).", "PBEsol points that settle a saddle, and its search for lower states, in the DFT code, 5 runs (97 atoms): 41 to 62 s each on one H100.", "RPBE relaxation of a bulk metal in the DFT code (1 atoms): 9 s on 8 vCPUs (AMD EPYC).", "RPBE relaxation of a clean slab, 2 runs (96 atoms): 212 to 559 s each on 16 vCPUs (AMD EPYC, AMD EPYC 9755).", "RPBE single point of a clean slab, with the search for lower states, in the DFT code (96 atoms): 511 s on 16 vCPUs (AMD EPYC).", "RPBE states of a free atom in the DFT code (1 atoms): 49 s on 8 vCPUs (AMD EPYC).", "RPBE points that settle a minimum, and its search for lower states, in the DFT code, 3 runs (97 atoms): 611 to 1,624 s each on 16 vCPUs (AMD EPYC, Intel Xeon).", "RPBE points that settle a saddle, and its search for lower states, in the DFT code, 5 runs (97 atoms): 38 to 78 s each on one H100."]}